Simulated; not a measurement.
{"formula": "NbNi6Al", "space_group": "P4/mmm", "property": "plasma frequency and Fermi velocity", "method": {"name": "r²SCAN", "program": "The DFT code and BoltzTraP2 26.3.1", "known_error": "In our tests on 28 metals, its plasma frequencies missed the measured ones by 13% in the median and were mostly too high, most of all in the magnets Fe and FeSn, at 1.7 and 2.6 times the measured."}, "notes": ["BoltzTraP2 interpolated the bands from 216 irreducible k-points. The sums over the Fermi surface are at 300 K, without spin–orbit coupling. The plasma frequency is Drude's, unscreened. All electrons are taken to have one mean free path λ, which isn't calculated. Correlations that make electrons heavier are left out."], "values": {"plasma_frequency_eV": 2.24, "rms_fermi_velocity_1e5_m_per_s": 3.81, "resistivity_times_mean_free_path_1e-16_ohm_m2": 41.4, "lowest_plasma_frequency_eV": 2.0, "highest_plasma_frequency_eV": 2.36, "resistivity_times_mean_free_path_along_best_axis_1e-16_ohm_m2": 38.0, "resistivity_times_mean_free_path_along_worst_axis_1e-16_ohm_m2": 50.2}, "structure": {"cell": {"a": 3.598, "c": 7.094}, "sites": [["Nb", "1a", 0, 0, 0], ["Ni", "1c", 0.5, 0.5, 0], ["Ni", "1d", 0.5, 0.5, 0.5], ["Ni", "4i", 0, 0.5, 0.2546], ["Al", "1b", 0, 0, 0.5]], "relaxed_in": "r²SCAN", "starting_structure": "a calculated one, made by putting other elements into a structure from the Materials Project or the Crystallography Open Database and relaxing it with the learned potential PET-OMat"}, "ground_state": {"method": "r²SCAN", "program": "dft", "energy_above_hull_meV_per_atom": 0, "magnetic_order": "none"}, "notes_on_the_results": {"notes": ["The plasma frequency is 2.36 eV in the ab plane and 2.00 along c, with a root mean square of 2.24. On their own k-mesh, these sums have 0.15 states per eV and atom at the Fermi level.", "The resistivity times λ is 38.0 × 10⁻¹⁶ Ω m² in the ab plane and 50.2 along c, with a harmonic mean of 41.4."]}, "run_times": {"this_property": ["r²SCAN single point with band energies, 2 runs (8 atoms, 486 k-points): 9 s (bands at 90 k-points) and 15 s (bands at 216 k-points) on 4 vCPUs (AMD EPYC).", "r²SCAN single point with band energies (8 atoms, 486 k-points, bands at 320 k-points): 9 s on 16 vCPUs (AMD EPYC).", "BoltzTraP2, band interpolation and Boltzmann transport, 2 runs (8 atoms, 7 bands): 4 s (90 irreducible k-points) and 5 s (216 irreducible k-points) on 4 vCPUs (Intel Xeon).", "Together these used 4.6 vCPU-minutes."]}}